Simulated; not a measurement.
{"series": "recombinative desorption, as the site changes (reaction: F* + H* → HF(g); crystal: Si; face: (001)-2×1; cover of the other sites: none; site's atoms: Ge and Ge)", "what_changes": "the site", "about": "These values are gathered from the members' own records, and the series may have further members that aren't given here. A pair of members is compared in the methods that have both. The methods disagree on it if two put it in opposite orders, each by more than any stated margin, and it's otherwise too close to tell if one is within that margin. Signs are counted likewise. A percentage is null where the mean size is within the margin. Agreement between methods doesn't show that they're right.", "quantities": [{"quantity": "the barrier from the lowest earlier minimum on the surface to the saddle, in eV", "methods_and_checks": ["Plane-wave PAW DFT on slabs in the DFT code, with no zero-point terms. A learned potential proposed the structures, r²SCAN+rVV10 converged them, and any other method is a single point on those. This sort of step missed our check against measurements. Against 6 measured barriers to the desorption of H₂ from Si, Ge and diamond, and of HCl and HBr from Ge, with zero-point terms added and the lowest of our mechanisms for each, r²SCAN+rVV10 was off by 0.33 eV on average (15% of their mean size), and too high in 4. On the same structures the error was 0.34 eV (15%) in HSE06-D3(BJ), 0.43 eV (19%) in rev-vdW-DF2, 0.49 eV (21%) in RPBE. Of 8 differences over 0.3 eV between those cases, r²SCAN+rVV10 had the right sign in 8, and was off by 0.63 eV (39%) on average. Most of the references rest on desorption peaks with an assumed prefactor, and are uncertain by about 15%. The largest misses, on diamond, are each for one mechanism. RPBE has no dispersion term, so can put a state that dispersion binds, as it does a large adsorbed molecule, far too high. The methods' agreement is therefore also counted without it."], "members": [{"member": "at facing atoms of two dimer rows (Ge–F and Ge–H)", "note": "Its own record lists a doubt.", "r²SCAN+rVV10": 1.89, "HSE06-D3(BJ)": 1.91, "rev-vdW-DF2": 1.36, "RPBE": 1.49}, {"member": "at neighbouring atoms of two dimers in one row (Ge–F and Ge–H)", "note": "Its own record lists a doubt.", "r²SCAN+rVV10": 1.61, "HSE06-D3(BJ)": 1.63, "rev-vdW-DF2": 1.19, "RPBE": 1.29}, {"member": "at the two atoms of one dimer (Ge–F and Ge–H)", "r²SCAN+rVV10": 1.71, "HSE06-D3(BJ)": 1.76, "rev-vdW-DF2": 1.51, "RPBE": 1.57}], "agreement": {"margin": 0.03, "all methods but RPBE": {"on_each_member's_sign": {"agree": 3, "disagree": 0}, "on_each_pair's_order": {"agree": 2, "disagree": 1}}, "all methods": {"on_each_member's_sign": {"agree": 3, "disagree": 0}, "on_each_pair's_order": {"agree": 2, "disagree": 1}}, "HSE06-D3(BJ) against r²SCAN+rVV10": {"on_each_member's_sign": {"agree": 3, "disagree": 0}, "on_each_pair's_order": {"agree": 3, "disagree": 0}, "mean_difference": 0.03, "mean_absolute_difference_as_percent_of_the_mean_size": 1.7, "mean_absolute_difference_in_changes_between_members_as_percent_of_their_mean_size": 10.7}, "rev-vdW-DF2 against r²SCAN+rVV10": {"on_each_member's_sign": {"agree": 3, "disagree": 0}, "on_each_pair's_order": {"agree": 2, "disagree": 1}, "mean_difference": -0.383, "mean_absolute_difference_as_percent_of_the_mean_size": 22.1, "mean_absolute_difference_in_changes_between_members_as_percent_of_their_mean_size": 117.9}, "RPBE against r²SCAN+rVV10": {"on_each_member's_sign": {"agree": 3, "disagree": 0}, "on_each_pair's_order": {"agree": 2, "disagree": 1}, "mean_difference": -0.287, "mean_absolute_difference_as_percent_of_the_mean_size": 16.5, "mean_absolute_difference_in_changes_between_members_as_percent_of_their_mean_size": 92.9}}}, {"quantity": "the largest rise on the whole way from the reactants to the products, any desorption included, in eV", "methods_and_checks": ["Plane-wave PAW DFT on slabs in the DFT code, with no zero-point terms. A learned potential proposed the structures, r²SCAN+rVV10 converged them, and any other method is a single point on those. This sort of step missed our check against measurements. Against 6 measured barriers to the desorption of H₂ from Si, Ge and diamond, and of HCl and HBr from Ge, with zero-point terms added and the lowest of our mechanisms for each, r²SCAN+rVV10 was off by 0.33 eV on average (15% of their mean size), and too high in 4. On the same structures the error was 0.34 eV (15%) in HSE06-D3(BJ), 0.43 eV (19%) in rev-vdW-DF2, 0.49 eV (21%) in RPBE. Of 8 differences over 0.3 eV between those cases, r²SCAN+rVV10 had the right sign in 8, and was off by 0.63 eV (39%) on average. Most of the references rest on desorption peaks with an assumed prefactor, and are uncertain by about 15%. The largest misses, on diamond, are each for one mechanism. RPBE has no dispersion term, so can put a state that dispersion binds, as it does a large adsorbed molecule, far too high. The methods' agreement is therefore also counted without it."], "members": [{"member": "at facing atoms of two dimer rows (Ge–F and Ge–H)", "note": "Its own record lists a doubt.", "r²SCAN+rVV10": 1.89, "HSE06-D3(BJ)": 1.91, "rev-vdW-DF2": 1.36, "RPBE": 1.49}, {"member": "at neighbouring atoms of two dimers in one row (Ge–F and Ge–H)", "note": "Its own record lists a doubt.", "r²SCAN+rVV10": 1.61, "HSE06-D3(BJ)": 1.63, "rev-vdW-DF2": 1.19, "RPBE": 1.29}, {"member": "at the two atoms of one dimer (Ge–F and Ge–H)", "r²SCAN+rVV10": 1.71, "HSE06-D3(BJ)": 1.76, "rev-vdW-DF2": 1.51, "RPBE": 1.57}], "agreement": {"margin": 0.03, "all methods but RPBE": {"on_each_member's_sign": {"agree": 3, "disagree": 0}, "on_each_pair's_order": {"agree": 2, "disagree": 1}}, "all methods": {"on_each_member's_sign": {"agree": 3, "disagree": 0}, "on_each_pair's_order": {"agree": 2, "disagree": 1}}, "HSE06-D3(BJ) against r²SCAN+rVV10": {"on_each_member's_sign": {"agree": 3, "disagree": 0}, "on_each_pair's_order": {"agree": 3, "disagree": 0}, "mean_difference": 0.03, "mean_absolute_difference_as_percent_of_the_mean_size": 1.7, "mean_absolute_difference_in_changes_between_members_as_percent_of_their_mean_size": 10.7}, "rev-vdW-DF2 against r²SCAN+rVV10": {"on_each_member's_sign": {"agree": 3, "disagree": 0}, "on_each_pair's_order": {"agree": 2, "disagree": 1}, "mean_difference": -0.383, "mean_absolute_difference_as_percent_of_the_mean_size": 22.1, "mean_absolute_difference_in_changes_between_members_as_percent_of_their_mean_size": 117.9}, "RPBE against r²SCAN+rVV10": {"on_each_member's_sign": {"agree": 3, "disagree": 0}, "on_each_pair's_order": {"agree": 2, "disagree": 1}, "mean_difference": -0.287, "mean_absolute_difference_as_percent_of_the_mean_size": 16.5, "mean_absolute_difference_in_changes_between_members_as_percent_of_their_mean_size": 92.9}}}, {"quantity": "the reaction energy, in eV", "methods_and_checks": ["Plane-wave PAW DFT on slabs in the DFT code, with no zero-point terms. A learned potential proposed the structures, r²SCAN+rVV10 converged them, and any other method is a single point on those. This sort of step missed our check against measurements. Against 6 measured barriers to the desorption of H₂ from Si, Ge and diamond, and of HCl and HBr from Ge, with zero-point terms added and the lowest of our mechanisms for each, r²SCAN+rVV10 was off by 0.33 eV on average (15% of their mean size), and too high in 4. On the same structures the error was 0.34 eV (15%) in HSE06-D3(BJ), 0.43 eV (19%) in rev-vdW-DF2, 0.49 eV (21%) in RPBE. Of 8 differences over 0.3 eV between those cases, r²SCAN+rVV10 had the right sign in 8, and was off by 0.63 eV (39%) on average. Most of the references rest on desorption peaks with an assumed prefactor, and are uncertain by about 15%. The largest misses, on diamond, are each for one mechanism. RPBE has no dispersion term, so can put a state that dispersion binds, as it does a large adsorbed molecule, far too high. The methods' agreement is therefore also counted without it."], "members": [{"member": "at facing atoms of two dimer rows (Ge–F and Ge–H)", "note": "Its own record lists a doubt.", "r²SCAN+rVV10": 1.49, "HSE06-D3(BJ)": 1.23, "rev-vdW-DF2": 0.95, "RPBE": 0.72}, {"member": "at neighbouring atoms of two dimers in one row (Ge–F and Ge–H)", "note": "Its own record lists a doubt.", "r²SCAN+rVV10": 1.54, "HSE06-D3(BJ)": 1.3, "rev-vdW-DF2": 1.02, "RPBE": 0.79}, {"member": "at the two atoms of one dimer (Ge–F and Ge–H)", "r²SCAN+rVV10": 1.65, "HSE06-D3(BJ)": 1.45, "rev-vdW-DF2": 1.31, "RPBE": 1.07}], "agreement": {"margin": 0.03, "all methods but RPBE": {"on_each_member's_sign": {"agree": 3, "disagree": 0}, "on_each_pair's_order": {"agree": 3, "disagree": 0}}, "all methods": {"on_each_member's_sign": {"agree": 3, "disagree": 0}, "on_each_pair's_order": {"agree": 3, "disagree": 0}}, "HSE06-D3(BJ) against r²SCAN+rVV10": {"on_each_member's_sign": {"agree": 3, "disagree": 0}, "on_each_pair's_order": {"agree": 3, "disagree": 0}, "mean_difference": -0.233, "mean_absolute_difference_as_percent_of_the_mean_size": 15.0, "mean_absolute_difference_in_changes_between_members_as_percent_of_their_mean_size": 37.5}, "rev-vdW-DF2 against r²SCAN+rVV10": {"on_each_member's_sign": {"agree": 3, "disagree": 0}, "on_each_pair's_order": {"agree": 3, "disagree": 0}, "mean_difference": -0.467, "mean_absolute_difference_as_percent_of_the_mean_size": 29.9, "mean_absolute_difference_in_changes_between_members_as_percent_of_their_mean_size": 125.0}, "RPBE against r²SCAN+rVV10": {"on_each_member's_sign": {"agree": 3, "disagree": 0}, "on_each_pair's_order": {"agree": 3, "disagree": 0}, "mean_difference": -0.7, "mean_absolute_difference_as_percent_of_the_mean_size": 44.9, "mean_absolute_difference_in_changes_between_members_as_percent_of_their_mean_size": 118.8}}}]}